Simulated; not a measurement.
{"step": "CH3C(CH2)CH3* → CH3C(CH2)CH2* + H*", "face": "HfN(100)", "about": "Part of a network of reactions for the thermal atomic layer deposition of HfN on itself. The slab was cut from the crystal at rev-vdW-DF2's lattice (a = 4.529 Å), and is 6.9 Å thick, with its lowest 50% of atoms held and Hf and N outermost. In rev-vdW-DF2 it had the lowest surface energy of 6 endings with the film's own formula, of 6 low-index faces that aren't polar, each in its smallest cell. In rev-vdW-DF2's tests of this slab with Cl, CO and an adatom, a finer k-mesh than the energies' moved an energy of adsorption by up to 0.02 eV (1.1%), a wider cell (where the site was the same) by 0.01 eV (0.6%), and more held layers by 0.07 eV (3.0%), where the percentages are of those energies' mean size. Its low work function can bring the program's warning of density in the vacuum, but 7.5 Å more vacuum moved the energies of NH₃, NH₂ and Br by at most 0.001 eV (0.1% of their binding). Vibrations are taken on a rigid slab, so by the reduced mass the stretch of a bond to one of its N, other than H's, can be a quarter or more too low.", "method": "Plane-wave PAW DFT in our DFT code. rev-vdW-DF2 made the structures and vibrations, from starts that learned potentials proposed, and r²SCAN+rVV10, optB88-vdW and RPBE are single points on those structures. optB88-vdW is close kin to rev-vdW-DF2, so their agreement shows little, and RPBE has no dispersion, so it binds large fragments too weakly. A star marks what is adsorbed. Each fragment is alone in its cell on a clean face, where a film that grows is crowded and rough. Energies are electronic, with no zero-point energy unless they say so. The slab is Hf40N40, with its lowest 40 atoms held, in a cell of 1.03 nm² by 25 Å, with a dipole correction. Its k-mesh is 2×2 shifted for structures and 3×3 for energies, which are extrapolated from a Gaussian smearing of 0.2 eV. Each energy had a search for lower electronic states. rev-vdW-DF2's also tested for a magnet, and the other methods have spin only where it found one. Wavenumbers are with the slab held still, so by the reduced mass the stretch of a bond to one of its atoms is too low, by up to about half where that atom is much the lighter. Reactants and products are each at their lowest found, and apart, from runs that aren't among those timed here. Free molecules and solids were relaxed in rev-vdW-DF2 too, in cells and meshes of their own, and each method has one cutoff for them and the slab. Atoms count as bonded within 1.22 times the sum of their covalent radii plus 0.1 Å, and hollows of different stacking aren't told apart.", "search": "The learned potential PET-MAD began 18 scans and 40 guesses with the bonds half made, and refined the lowest, which it also tried at 24 other places. Another learned potential climbed from 32 copies of the lowest tops. DFT tried 3 of the lowest paths, and a lower one may exist. Moves between sites and conformers are taken to be faster than the step. One calculator jumped between all these structures, which is the likely cause of any warning on its trajectory's energy.", "known_errors": ["Against 15 barriers of small molecules on Ru, Rh, Ir and NiAl, derived from measurements (three are those of functionals that match molecular beams, one of them RPBE), the mean absolute error was 0.41 eV (46% of the mean size) in rev-vdW-DF2, 0.50 (55%) in r²SCAN+rVV10, 0.35 (39%) in optB88-vdW and 0.16 (18%) in RPBE. On average rev-vdW-DF2 put the 7 from the gas 0.56 eV (77%) too low, the 5 splittings on the surface 0.29 eV (31%) too low and the 3 recombinations 0.28 eV (22%) too high. In rev-vdW-DF2, 29 differences between them of over 0.2 eV (0.87 on average) were 58% off, and 86% had the right sign. So rev-vdW-DF2 missed our pass mark (0.2 eV and 25%, with differences under 50% off and 85% right in sign). RPBE met it. Trends between faces are barely tested. No measured case had a halogen, a precursor or a large ligand, or was on Mo or a silicide.", "A random 162 steps were searched again on PET-MAD alone, about three times as hard and from another seed. In rev-vdW-DF2 its top was over 0.1 eV lower (about 14% of a typical barrier) in 24, and that much higher in 11. Only 10 of the lower ones were converged saddles that lead to the products, and those were at most 0.5 eV lower.", "As a test of the program alone, VASP made r²SCAN+rVV10 single points on the same structures for 1099 steps of smaller fragments without spin. Its barriers differed from our DFT code's by a mean 0.004 eV (0.6% of their mean size), and by at most 0.03."], "outcome": "The top is a saddle that was converged on DFT's forces, with a negative curvature along its mode. DFT relaxations from its two sides gave the structures before and after it. Those could stop at 0.05 eV/Å, so either may be a shelf and no true minimum.", "top_above_the_reactants_eV": {"rev-vdW-DF2": 0.83, "r²SCAN+rVV10": 0.95, "optB88-vdW": 0.88, "RPBE": 1.02, "range": "0.19 eV, 21% of their mean size (0.12 eV without RPBE)"}, "top_above_the_free_molecule_eV": {"rev-vdW-DF2": -0.07, "r²SCAN+rVV10": -0.43, "optB88-vdW": -0.22, "RPBE": 0.99, "range": "1.42 eV, 332% of their mean size (0.36 eV without RPBE)", "signs": "differ, but only by RPBE's"}, "reaction_energy_eV": {"rev-vdW-DF2": -0.68, "r²SCAN+rVV10": -0.74, "optB88-vdW": -0.73, "RPBE": -0.62, "range": "0.12 eV, 17% of their mean size (0.06 eV without RPBE)", "signs": "agree"}, "rates": {"about": "By transition-state theory, at kT/h over the highest in free energy of the top and the two sides, with no tunnelling, diffusion or count of equivalent paths. Where two fragments meet, a constant is per site, and is to be multiplied by both coverages. The adsorbate's atoms vibrate harmonically on a rigid slab, with imaginary modes and those under 50 cm⁻¹ raised to that, which understates the entropy of what is loosely bound.", "°C": [200, 300, 400], "forward": {"rev-vdW-DF2_zero_point_change_to_the_top_eV": -0.1, "rev-vdW-DF2_prefactor_over_the_top_at_300_°C_per_s": "2.7e+12", "log10_rate_constant_per_s": {"rev-vdW-DF2": [4.7, 6.1, 7.0], "r²SCAN+rVV10": [3.4, 5.0, 6.1], "optB88-vdW": [4.1, 5.6, 6.6], "RPBE": [2.6, 4.3, 5.6], "range": [2.1, 1.8, 1.4], "range_without_RPBE": [1.3, 1.1, 0.9]}}, "backward": {"rev-vdW-DF2_zero_point_change_to_the_top_eV": -0.01, "rev-vdW-DF2_prefactor_over_the_top_at_300_°C_per_s": "4.1e+12", "log10_rate_constant_per_s": {"rev-vdW-DF2": [-3.3, -0.5, 1.4], "r²SCAN+rVV10": [-5.2, -2.1, 0.1], "optB88-vdW": [-4.4, -1.5, 0.6], "RPBE": [-4.8, -1.7, 0.4], "range": [1.9, 1.6, 1.3], "range_without_RPBE": [1.9, 1.6, 1.3]}}, "from_the_gas": {"about": "Of an ideal gas that is trapped at every collision, and then either leaves or takes this step, on 15 sites a nm².", "collisions_per_site_and_s_at_10_Pa": [11000.0, 9800.0, 9000.0], "log10_chance_per_collision": {"rev-vdW-DF2": [-2.6, -2.9, -3.1], "r²SCAN+rVV10": [0.0, -0.2, -0.6], "optB88-vdW": [-1.1, -1.6, -2.0], "RPBE": [-14.0, -12.3, -11.1], "range": [14.0, 12.1, 10.5], "range_without_RPBE": [2.6, 2.7, 2.5]}}}, "in_rev-vdW-DF2": {"apart": {"CH3C(CH2)CH3*": "C to 1 Hf (×2)", "CH3C(CH2)CH2*": "C to 1 Hf (×2)", "H*": "H to 1 Hf"}, "along_the_path": {"before": {"eV_against_the_top_on_the_structures_mesh": -0.82, "parting_C9–H11_Å": 1.11, "bonded": "C to 1 Hf (×2)"}, "top": {"eV_against_the_top_on_the_structures_mesh": 0.0, "parting_C9–H11_Å": 1.54, "bonded": "C to 1 Hf (×3); H to 2 Hf"}, "after": {"eV_against_the_top_on_the_structures_mesh": -1.58, "parting_C9–H11_Å": 3.34, "bonded": "C to 1 Hf (×2); H to 1 Hf"}}, "at_the_top": {"bonds_to_the_slab_Å": {"C1–Hf(s)": [2.36], "C4–Hf(s)": [2.82], "C9–Hf(s)": [2.71], "H11–Hf(s)": [2.01, 2.3]}, "own_bonds_Å": {"C1–C4": 1.48, "C4–C5": 1.51, "C4–C9": 1.41}, "bader_charge_e": -0.98, "bader_charges_e": {"C1": -0.38, "C4": -0.1, "C5": 0.0, "C9": -0.12}, "work_function_eV": {"clean": 2.87, "with_it": 2.93}, "d_band_centre_of_the_bonded_atoms_when_clean_eV": 1.44, "largest_move_of_a_slab_atom_Å": 0.25, "wavenumbers_cm-1": "812i 77 100 120 182 249 288 339 388 410 481 523 628 784 878 944 974 980 999 1040 1079 1255 1319 1335 1382 1399 1406 1439 1462 2802 2900 2901 2954 2970 2979 3054", "structure_Å": "C1 0.00 0.00 2.40; H2 0.97 -0.28 2.84; H3 -0.79 -0.63 2.85; C4 -0.29 1.44 2.54; C5 0.87 2.36 2.82; H6 1.75 2.13 2.17; H7 0.61 3.43 2.72; H8 1.23 2.20 3.86; C9 -1.60 1.95 2.71; H10 -1.70 2.96 3.11; H11 -2.56 2.08 1.51; H12 -2.34 1.25 3.11; Hf(s) -0.09 -0.47 0.09; Hf(s) -1.20 2.49 0.08; Hf(s) -4.12 1.55 -0.09"}}, "notes": ["No barrier was sought between the gas and its adsorbed state."], "run_times": ["a search for a fragment's poses with the learned potential PET-MAD (92 atoms): 502 s on 16 vCPUs (Intel Xeon).", "a search for a step's saddles with the learned potential PET-MAD (92 atoms): 806 s on 16 vCPUs (Intel Xeon).", "rev-vdW-DF2 search for a saddle and its ends in our DFT code, with the learned potential PET-MAD choosing the steps, 2 runs (92 atoms): 968 to 1,096 s each on 16 vCPUs (AMD EPYC, Intel Xeon).", "rev-vdW-DF2 relaxation of a slab in our DFT code (80 atoms): 41 s on 16 vCPUs (AMD EPYC).", "rev-vdW-DF2 single point on a slab in our DFT code, with a search for lower electronic states, 3 runs (80 to 92 atoms): 50 to 1,014 s each on 16 vCPUs (AMD EPYC, Intel Xeon).", "r²SCAN+rVV10 single point on a slab in our DFT code, with a search for lower electronic states, 2 runs (80 to 92 atoms): 185 to 329 s each on 16 vCPUs (AMD EPYC, Intel Xeon).", "optB88-vdW single point on a slab in our DFT code, with a search for lower electronic states, 2 runs (80 to 92 atoms): 68 to 138 s each on 16 vCPUs (AMD EPYC, Intel Xeon).", "RPBE single point on a slab in our DFT code, with a search for lower electronic states, 2 runs (80 to 92 atoms): 60 to 122 s each on 16 vCPUs (AMD EPYC, Intel Xeon).", "searches for saddles and their ends with a learned potential, and not DFT (92 atoms): 18 s on one shared H100.", "rev-vdW-DF2 force constants of an adsorbate by finite differences in our DFT code, 2 runs (92 atoms): 880 to 2,299 s each on 16 vCPUs (AMD EPYC, Intel Xeon)."]}